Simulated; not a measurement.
{"material": "amorphous SiO₂/largely crystalline HfO₂ with an oxide layer of 50% La and 50% W, at 10.9×10¹⁴ cations/cm²", "family": "thinner and thicker dipole layers between amorphous silica and largely crystalline hafnia", "design": {"dopant": "W", "codopant": "La", "share": 50, "cations": 12}, "added_cations_1e14_per_cm2": {"La": 5.44, "W": 5.44}, "method": "Learned potentials made this structure. NEP89 quenched the two films, and PET-MAD relaxed them, and then, with every mass set to 25 u, melted the middle of the stack at 5000 K, held it at 3200 K for 4.5 ps, cooled it to 1400 K in 9 ps and then to 100 K, and relaxed it. r²SCAN at 500 eV (PAW, Γ point, dipole correction) then relaxed it for up to 12 steps, towards 0.12 eV/Å. Atoms tagged 0 stayed where the potentials put them, and those tagged 2 moved as one body. The undoped stacks' and crystalline oxides' values were calculated beforehand in the DFT code, with the same PAW files. A threshold shift is the vacuum step of a blank, which is the same stack with a layer of HfO₂, less this stack's. The blank's layer has as many cations as this one. What HSE06 adds to the blank is taken from a blank with eight. No cell was tested for whether bonds still join the silica to the hafnia.", "check_against_measurements": "At this dose the method failed its check. With La, Al and Y, mean shifts from the blank were 0.37 V off, where predicting no shift gives 0.29, though the three came out in the measured order. From the stack with no layer, which wasn't the check's zero, they were 0.20 V off. The measured values were interpolated or scaled from other doses, and the other elements and quantities are unchecked at this one. Measured with La alone, in other stacks: −55 mV for each 10¹⁴/cm² (Suarez-Segovia et al., IEEE Electron Device Letters), and −0.35 V from a cap of unknown dose (Sato et al., VLSI Symposium 2008). No measured shift was compared for W.", "limits": "There is no silicon channel, gate metal or fixed charge, and the layer was put at the interface by hand. The potentials have no explicit long-range electrostatics. PET-MAD's energies favour large dipoles more than r²SCAN's do, so it probably exaggerates differences between layers. The slab's free faces can set its gap. The melt's height is fixed by an assumed volume for each oxide, which the added thickness mostly repeats.", "note": "This is one small glass. Its step scatters from glass to glass by 0.6 to 1.2 V, depending on the layer, so only the mean of many is a prediction. A state's shares are as the DFT code divides it among the atoms, and another division would give other shares.", "zero_of_the_shifts": "The blank only adds HfO₂ to HfO₂, which should shift nothing, yet its vacuum step lies 0.41 ± 0.05 V from that of the stack with no layer, for an unknown cause. So the zero of these shifts is unsure by about that much, and those from the blank were mostly more negative than the measured ones.", "threshold_shift_of_all_cells_V": {"mean": -0.725, "standard_error": 0.071, "cells": 125, "mean_from_the_stack_with_no_layer": -0.318}, "r2SCAN": {"vacuum_step_hafnia_less_silica_eV": -0.819, "slab_gap_eV": 3.151, "highest_filled_state_shares": {"O": 0.94, "Si": 0.0, "Hf": 0.05, "La": 0.01, "W": 0.0}, "lowest_empty_state_shares": {"O": 0.36, "Si": 0.0, "Hf": 0.04, "La": 0.0, "W": 0.59}, "threshold_shift_V": -0.279, "largest_force_left_eV_per_angstrom": 0.114, "dopants": {"La": {"effective_coordination_number": 5.46, "oxygen_bond_angstrom": 2.432, "share_of_its_oxygens_on_Si": 0.47, "share_of_its_oxygens_on_Hf": 0.27}, "W": {"effective_coordination_number": 4.64, "oxygen_bond_angstrom": 1.841, "share_of_its_oxygens_on_Si": 0.24, "share_of_its_oxygens_on_Hf": 0.41}}, "Si_O_Si_bridges": 40, "oxygens_on_one_Si": 16, "O_O_bonds": 0}, "structure_from_the_learned_potentials": {"cell_angstrom": [10.5, 10.5, 32.0], "elements": "O O Si O Si Si Si O O O O Si O O O O O O O Si O Si O Si O Si Si O O Si O Si O O O O O Si O O Si O Si Si O O Si O O O O Si Si O O O Si O Si O O O O O O O O Si O Si Si O O O O O Hf O O Hf Hf Hf O O Hf O O O O O Hf O O Hf Hf Hf Hf O O O O O Hf O Hf O O O Hf O O O O O O O Hf Hf Hf Hf Hf O Hf Hf O O O O O O Hf O O Hf O O O Hf O O Hf O O O O La O La La W O O La W O W O O La O O O O O O O O W O O W O O O W La O O O O O O O", "tags": "101011100100100101101010100100100100001110111010000001001110011101100010112121111111211222211212121111211221211222221111112121111111211112211111111111111111111111111111111111111111111", "positions_angstrom": [[3.336, 1.274, 9.9], [4.858, 1.587, 7.527], [5.011, 6.853, 9.392], [4.294, 5.002, 6.605], [0.695, 4.063, 10.997], [8.934, 10.203, 12.023], [3.83, 6.298, 14.111], [9.667, 4.363, 6.01], [8.791, 8.791, 8.153], [8.77, 2.91, 13.849], [9.619, 6.216, 7.673], [8.195, 3.984, 6.631], [4.373, 5.882, 10.485], [8.882, 0.385, 5.059], [7.023, 5.058, 6.274], [10.488, 3.317, 9.741], [2.601, 3.229, 5.794], [5.157, 10.09, 13.832], [8.085, 3.238, 10.734], [2.325, 1.642, 5.895], [9.963, 7.534, 12.717], [7.65, 1.052, 5.904], [7.868, 9.234, 11.244], [9.894, 7.629, 8.41], [8.928, 9.813, 13.61], [5.708, 5.776, 6.862], [1.197, 8.036, 6.134], [1.538, 3.919, 18.46], [0.794, 8.129, 7.731], [0.125, 5.529, 6.579], [5.866, 8.014, 10.123], [8.999, 10.402, 8.159], [2.305, 1.253, 7.498], [2.341, 7.426, 11.16], [0.942, 1.291, 5.152], [7.701, 0.554, 7.456], [5.988, 5.991, 8.45], [3.509, 1.893, 8.404], [2.802, 10.222, 12.73], [6.457, 7.329, 12.616], [2.958, 5.968, 11.278], [0.524, 9.231, 5.281], [5.37, 1.024, 14.615], [3.653, 9.434, 13.896], [10.194, 5.28, 11.528], [8.339, 3.732, 8.227], [9.668, 6.81, 11.302], [3.242, 3.494, 8.414], [4.696, 9.592, 6.971], [5.389, 7.23, 6.201], [7.774, 2.646, 5.852], [4.857, 0.524, 6.269], [4.173, 8.086, 6.878], [8.178, 6.31, 14.349], [3.883, 7.493, 8.372], [3.593, 0.827, 5.286], [6.792, 6.039, 13.577], [10.332, 7.522, 9.975], [7.047, 7.859, 11.223], [1.544, 5.079, 7.239], [6.196, 0.616, 5.371], [8.203, 1.136, 11.993], [3.241, 5.432, 12.808], [8.125, 6.698, 10.813], [0.556, 6.672, 5.513], [9.099, 1.116, 9.321], [2.06, 4.809, 10.551], [10.387, 0.167, 5.638], [2.803, 8.039, 6.018], [2.924, 4.26, 7.009], [8.963, 2.777, 9.45], [10.269, 0.291, 7.249], [4.97, 2.838, 23.714], [8.607, 1.297, 24.112], [6.047, 4.586, 25.118], [7.158, 3.216, 22.283], [1.772, 6.332, 26.094], [4.984, 6.32, 23.649], [1.787, 9.874, 20.584], [1.881, 10.18, 16.88], [2.935, 8.233, 20.002], [3.15, 4.256, 20.092], [6.669, 4.581, 18.437], [8.41, 8.226, 24.075], [9.457, 1.084, 25.872], [9.567, 5.555, 17.871], [2.526, 6.347, 24.21], [6.045, 1.086, 25.125], [8.243, 2.833, 26.219], [3.102, 8.084, 26.056], [6.935, 6.338, 24.499], [7.703, 6.259, 22.613], [7.062, 4.609, 12.795], [1.772, 9.83, 26.098], [4.019, 8.036, 24.22], [6.936, 2.835, 24.5], [6.264, 3.209, 20.37], [8.241, 6.328, 26.215], [6.7, 1.21, 20.497], [2.209, 6.263, 20.278], [6.878, 8.729, 21.56], [9.208, 6.153, 20.63], [9.459, 4.584, 25.86], [1.413, 1.326, 18.489], [8.571, 1.152, 21.953], [3.098, 1.082, 26.046], [0.021, 2.826, 25.156], [10.384, 9.886, 17.607], [6.936, 9.836, 24.503], [8.46, 4.441, 24.145], [2.543, 2.862, 24.213], [8.241, 9.83, 26.225], [0.02, 6.331, 25.159], [0.019, 9.83, 25.168], [6.045, 8.086, 25.126], [0.732, 4.579, 26.932], [4.054, 4.568, 24.207], [4.048, 1.086, 24.119], [8.679, 7.984, 21.919], [8.832, 4.569, 22.116], [3.009, 1.011, 19.82], [1.248, 1.433, 15.975], [9.457, 8.084, 25.868], [1.729, 6.319, 22.304], [3.1, 4.586, 26.044], [4.743, 7.373, 19.501], [9.488, 2.315, 17.329], [2.5, 9.713, 24.194], [10.498, 6.695, 15.381], [2.017, 2.647, 20.747], [5.585, 10.268, 21.485], [4.982, 9.724, 23.587], [0.732, 1.084, 26.941], [1.257, 2.951, 22.551], [2.296, 8.369, 18.088], [2.97, 8.074, 22.194], [2.943, 4.547, 22.246], [1.771, 2.831, 26.093], [0.731, 8.078, 26.94], [3.894, 0.898, 21.997], [1.155, 9.665, 22.515], [9.201, 8.603, 19.887], [1.077, 1.048, 22.928], [5.095, 4.869, 20.475], [2.928, 6.021, 15.384], [8.411, 0.819, 15.48], [3.514, 0.372, 17.848], [10.082, 4.683, 14.06], [3.294, 2.208, 12.282], [7.361, 2.761, 12.436], [4.37, 2.568, 19.658], [4.362, 9.798, 19.894], [1.595, 6.045, 17.137], [5.351, 6.032, 18.448], [3.226, 9.604, 15.477], [8.354, 5.55, 19.102], [9.374, 0.913, 19.968], [5.382, 5.848, 14.362], [5.267, 9.467, 17.483], [9.541, 9.913, 22.216], [0.761, 4.016, 16.004], [0.495, 9.218, 15.173], [5.417, 6.96, 16.971], [8.235, 3.924, 20.123], [3.754, 7.848, 13.616], [0.324, 4.888, 22.573], [6.875, 0.513, 22.825], [0.732, 2.652, 17.275], [1.032, 3.192, 12.301], [3.805, 5.133, 18.196], [9.148, 10.041, 18.874], [0.29, 7.729, 22.39], [4.094, 1.949, 14.361], [5.669, 2.512, 11.924], [9.663, 8.161, 14.663], [1.888, 9.543, 10.66], [6.733, 1.722, 14.053], [10.391, 10.144, 11.363], [7.245, 6.938, 18.884], [8.433, 8.702, 15.804], [7.59, 10.203, 18.038], [9.774, 2.741, 22.042], [5.997, 0.626, 16.076]]}, "structure_after_r2SCAN": {"cell_angstrom": [10.5, 10.5, 32.0], "elements": "O O Si O Si Si Si O O O O Si O O O O O O O Si O Si O Si O Si Si O O Si O Si O O O O O Si O O Si O Si Si O O Si O O O O Si Si O O O Si O Si O O O O O O O O Si O Si Si O O O O O Hf O O Hf Hf Hf O O Hf O O O O O Hf O O Hf Hf Hf Hf O O O O O Hf O Hf O O O Hf O O O O O O O Hf Hf Hf Hf Hf O Hf Hf O O O O O O Hf O O Hf O O O Hf O O Hf O O O O La O La La W O O La W O W O O La O O O O O O O O W O O W O O O W La O O O O O O O", "tags": "101011100100100101101010100100100100001110111010000001001110011101100010112121111111211222211212121111211221211222221111112121111111211112211111111111111111111111111111111111111111111", "positions_angstrom": [[3.334, 1.274, 9.894], [4.858, 1.587, 7.527], [4.996, 6.844, 9.38], [4.294, 5.002, 6.605], [0.696, 4.084, 10.909], [8.857, 10.175, 11.926], [3.735, 6.324, 14.064], [9.667, 4.363, 6.01], [8.791, 8.791, 8.153], [8.825, 2.709, 13.722], [9.619, 6.216, 7.673], [8.195, 3.984, 6.631], [4.368, 5.879, 10.48], [8.882, 0.385, 5.059], [7.023, 5.058, 6.274], [10.52, 3.305, 9.66], [2.601, 3.229, 5.794], [5.076, 10.114, 13.967], [8.145, 3.226, 10.741], [2.325, 1.642, 5.895], [9.787, 7.436, 12.666], [7.65, 1.052, 5.904], [7.884, 9.145, 11.131], [9.894, 7.629, 8.41], [8.836, 9.785, 13.509], [5.708, 5.776, 6.862], [1.197, 8.036, 6.134], [1.179, 3.946, 18.331], [0.794, 8.129, 7.731], [0.125, 5.529, 6.579], [5.83, 8.039, 10.064], [8.999, 10.402, 8.159], [2.305, 1.253, 7.498], [2.359, 7.492, 11.083], [0.942, 1.291, 5.152], [7.701, 0.554, 7.456], [5.988, 5.991, 8.45], [3.509, 1.893, 8.404], [2.802, 10.264, 12.662], [6.409, 7.262, 12.503], [2.923, 6.017, 11.217], [0.524, 9.231, 5.281], [5.308, 1.102, 14.654], [3.564, 9.471, 13.878], [10.142, 5.251, 11.428], [8.339, 3.732, 8.227], [9.587, 6.766, 11.22], [3.242, 3.494, 8.414], [4.696, 9.592, 6.971], [5.389, 7.23, 6.201], [7.774, 2.646, 5.852], [4.857, 0.524, 6.269], [4.173, 8.086, 6.878], [8.003, 6.453, 14.4], [3.883, 7.493, 8.372], [3.593, 0.827, 5.286], [6.709, 6.033, 13.542], [10.317, 7.528, 9.97], [7.021, 7.803, 11.128], [1.544, 5.079, 7.239], [6.196, 0.616, 5.371], [7.971, 1.028, 11.869], [3.134, 5.486, 12.75], [8.064, 6.628, 10.675], [0.556, 6.672, 5.513], [9.097, 1.12, 9.308], [2.016, 4.894, 10.453], [10.387, 0.167, 5.638], [2.803, 8.039, 6.018], [2.924, 4.26, 7.009], [8.986, 2.774, 9.427], [10.269, 0.291, 7.249], [4.538, 2.828, 23.504], [8.162, 1.291, 23.912], [5.609, 4.575, 24.909], [6.756, 3.179, 22.082], [1.334, 6.321, 25.886], [4.558, 6.311, 23.436], [1.377, 9.891, 20.409], [1.479, 10.184, 16.714], [2.522, 8.242, 19.827], [2.785, 4.265, 19.933], [6.296, 4.557, 18.279], [7.964, 8.22, 23.867], [9.019, 1.072, 25.664], [9.223, 5.552, 17.689], [2.1, 6.336, 24.008], [5.608, 1.074, 24.916], [7.805, 2.822, 26.01], [2.664, 8.073, 25.847], [6.497, 6.327, 24.291], [7.293, 6.249, 22.411], [7.236, 4.599, 12.901], [1.334, 9.818, 25.889], [3.584, 8.024, 24.014], [6.498, 2.823, 24.291], [5.872, 3.203, 20.134], [7.803, 6.317, 26.006], [6.263, 1.213, 20.3], [1.797, 6.262, 20.075], [6.561, 8.77, 21.244], [8.88, 6.065, 20.472], [9.021, 4.573, 25.651], [0.999, 1.339, 18.311], [8.138, 1.14, 21.746], [2.66, 1.07, 25.837], [-0.417, 2.814, 24.948], [9.895, 10.018, 17.387], [6.498, 9.824, 24.294], [8.013, 4.435, 23.947], [2.122, 2.863, 24.015], [7.803, 9.818, 26.017], [-0.418, 6.32, 24.95], [-0.418, 9.818, 24.959], [5.607, 8.074, 24.918], [0.294, 4.568, 26.724], [3.623, 4.557, 24.006], [3.616, 1.073, 23.902], [8.297, 7.954, 21.723], [8.434, 4.529, 21.936], [2.602, 1.027, 19.644], [0.646, 1.382, 15.821], [9.02, 8.073, 25.66], [1.297, 6.306, 22.102], [2.662, 4.574, 25.836], [4.339, 7.366, 19.384], [9.117, 2.545, 17.222], [2.082, 9.696, 23.995], [10.329, 6.662, 15.264], [1.623, 2.654, 20.562], [5.194, 10.247, 21.254], [4.561, 9.694, 23.351], [0.294, 1.073, 26.733], [0.844, 2.934, 22.356], [1.849, 8.42, 17.926], [2.537, 8.059, 21.992], [2.534, 4.555, 22.055], [1.333, 2.82, 25.884], [0.293, 8.067, 26.731], [3.492, 0.895, 21.792], [0.725, 9.666, 22.324], [9.089, 8.466, 19.755], [0.678, 1.039, 22.771], [4.729, 4.854, 20.342], [2.811, 6.058, 15.318], [8.446, 0.86, 15.384], [3.112, 0.432, 17.666], [9.846, 4.717, 13.934], [3.268, 2.287, 12.281], [7.349, 2.706, 12.39], [3.964, 2.579, 19.466], [3.935, 9.797, 19.694], [1.346, 6.053, 16.998], [5.023, 6.064, 18.33], [2.967, 9.657, 15.392], [8.023, 5.483, 18.938], [8.916, 0.836, 19.793], [5.278, 5.795, 14.258], [4.889, 9.534, 17.274], [9.129, 9.908, 22.048], [0.58, 3.997, 15.817], [0.312, 9.149, 15.121], [5.1, 6.998, 16.858], [7.887, 3.857, 19.932], [3.736, 7.888, 13.604], [-0.085, 4.861, 22.435], [6.456, 0.476, 22.621], [0.372, 2.709, 17.146], [1.04, 3.222, 12.209], [3.493, 5.136, 18.05], [8.77, 9.901, 18.77], [-0.127, 7.715, 22.276], [4.028, 2.006, 14.354], [5.647, 2.677, 11.88], [9.431, 8.128, 14.59], [1.876, 9.608, 10.63], [6.658, 1.758, 14.009], [10.327, 10.188, 11.305], [6.9, 6.88, 18.823], [8.238, 8.74, 15.721], [7.129, 9.875, 18.143], [9.371, 2.704, 21.86], [5.907, 0.778, 16.13]]}, "run_times": ["melt and quench of 2 cells with the learned potential PET-MAD, 64 runs (183 atoms): 2,870 to 6,989 s each on 4 vCPUs (AMD EPYC, Intel Xeon).", "r²SCAN relaxation, 127 runs (183 atoms): 169 to 1,057 s each on 16 vCPUs (AMD EPYC, Intel Xeon).", "HSE06 single point, 3 runs (183 atoms): 567 to 1,254 s each on 16 vCPUs (AMD EPYC, Intel Xeon)."]}